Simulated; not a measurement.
{"formula": "HfTiO4", "space_group": "I4_1/a", "property": "point defect", "of": {"defect": "Nb on Ti's site"}, "method": {"name": "HSE06 supercell at one k-point, with the atoms held where r²SCAN left them after a search in PBEsol, and corrected for its size", "program": "VASP 6.6.1, with our DFT code for the band gap and the permittivities, and pydefect 0.10.1 for the correction"}, "notes": ["Charges from +1 to −1 were calculated, in a supercell of 96 atoms whose images lie 9.9 Å apart. There, at one mean-value k-point, away from Γ, VASP relaxed nine defect structures with PBEsol, and then, with r²SCAN, the best at each charge that the defect held. A relaxation stops, often at its first step in the second functional, once it is predicted to gain under 4 meV more in the first or 8 meV in the second, and that gain is counted. One that runs out of steps may have up to 50 meV left. The size correction (after Kumagai and Oba) uses a static permittivity of 16 to 34 by axis.", "Only the nearest neighbours are listed, so longer bonds may be left out.", "In such a compound of Ti, HSE06's gap may be too wide as well as too narrow, and the levels' depths err with it.", "The remaining notes are on the crystal's structure and ground state.", "In a wide-gap oxide of Ti, V, Nb, Ta, Mo or W, the gap in r²SCAN is typically 0 to 15% below the measured edge of absorption, by our tests."], "caution": "Some of these results are doubtful; see the notes after them.", "values": {"host_band_gap_eV": 4.97, "stable_charges": [1, 0], "transition_levels": [{"charges": "+1/0", "above_valence_band_eV": 3.89, "below_conduction_band_eV": 1.07}]}, "structure": {"origin_choice": 2, "cell": {"a": 4.944, "c": 10.421}, "sites": [["Hf", "4a", 0, 0.25, 0.125], ["Ti", "4b", 0, 0.25, 0.625], ["O", "16f", 0.1862, 0.0172, 0.2885]], "relaxed_in": "r²SCAN", "starting_structure": "a calculated one from the Alexandria database"}, "ground_state": {"method": "r²SCAN", "program": "our DFT code", "energy_above_hull_meV_per_atom": 19, "magnetic_order": "none"}, "notes_on_the_results": {"notes": ["VASP then ran HSE06 on two of the defect's structures and on the perfect cell, with the atoms held. Those are the states that were stable in r²SCAN or might become so, with any other spin that lay lowest in PBEsol but that neither of the two could hold, and the hybrid hasn't tested any other charge. The valence-band top is the perfect cell's highest level, moved by r²SCAN's step from its k-point to the true top, and the gap of 5.0 eV is HSE06's by our DFT code. These values leave out spin–orbit coupling, which hardly changes the ground state's gap.", "As the Fermi level rises through the gap, the defect's charge goes from +1 to 0. (+1/0) lies 3.89 eV above the valence-band top and 1.07 eV below the conduction-band bottom. No negative state was found to be stable in the gap.", "Counting from the valence-band top, the study from r²SCAN's energies, in the same gap, has (+1/0) at 3.92 eV.", "At a charge of +1, it has 4 O at 1.90 Å, where Ti had 4 O at 1.85 Å. At a charge of 0, with one unpaired electron and 89% of the atoms' spin on one Nb, it has 4 O at 1.96 Å, where Ti had 4 O at 1.85 Å.", "Where Nb has a partly filled d or f shell, its levels are less sure, since its structures and spins come from semilocal functionals, and a hybrid too can misplace such a shell. At a charge of −1 the extra electrons spread widely from each of the search's usual starting structures that settled in PBEsol, whose conduction band lies too low. So three distorted starting structures were relaxed again at a k-point where that band lies 0.14 eV higher. None gave a settled structure with those electrons localised in the gap. A DX centre isn't ruled out."], "on_the_method": {"known_error": "Twenty donors' levels were 0.13 eV from measured ones on average, but the eight deeper than 0.1 eV were 0.3 off and the worst 1.2."}}, "run_times": {"this_property": ["Our DFT code, r²SCAN single point (12 atoms, 75 k-points): 7 s on 4 vCPUs (Intel Xeon).", "Our DFT code, HSE06 single point with band energies (12 atoms, 4×4×4 k-mesh, bands at 3 k-points): 39 s on 16 vCPUs (AMD EPYC).", "Our DFT code, r²SCAN single point with band energies (12 atoms, 147 k-points, bands at 4 k-points): 9 s on 4 vCPUs (AMD EPYC).", "Our DFT code, r²SCAN DFPT Γ-point phonons, permittivity and Born charges with their ground state (12 atoms, 75 k-points, further k-points of its own for the field's response): 19 s on 16 vCPUs (AMD EPYC).", "pydefect, finite-size charge corrections, 10 runs: 2 to 3 s each on 4 vCPUs, summing to 27 s.", "Its runs, timed or not, include those on the perfect crystal, and the semilocal search for the defect's structures."]}}